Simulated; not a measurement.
{"formula": "Fe3Sn2", "space_group": "R-3m", "property": "relaxed structure and ground state", "method": {"name": "optB88-vdW", "program": "VASP 6.6.1", "in_general": "The crystal is relaxed with density functional theory in VASP, a plane-wave PAW code, using optB88-vdW, a nonlocal van der Waals functional, with spin. DFT starts from a learned potential's guess (PET-MAD or PET-OMat) where that lies near the starting structure, and from the starting structure too where the guess goes far. A few collinear magnetic orders are tried wherever a moment survives, and the relaxation keeps the starting symmetry unless such an order lowers it. All this is at 0 K, for perfectly ordered crystals, without zero-point energy, spin–orbit coupling or a Hubbard U. VASP gives the energies, forces and stresses, and our own optimiser moves the atoms and the cell, with the stress corrected for the finite cutoff.", "caveats": ["This functional's exchange is a GGA's, which makes a magnetic insulator's gap far too narrow, or closes it. In our test rev-vdW-DF2 gave NiCl₂ 1.0 eV, where HSE06 gave 4.2."]}, "notes": ["This functional's exchange is a GGA's, which makes a magnetic insulator's gap far too narrow, or closes it. In our test rev-vdW-DF2 gave NiCl₂ 1.0 eV, where HSE06 gave 4.2."], "values": {"volume_Å3_per_atom": 16.18, "density_g_per_cm3": 8.31, "formation_energy_eV_per_atom": 0.029, "band_gap_eV": 0.0, "magnetic_order": "ferromagnetic", "net_spin_moment_μB_per_formula_unit": 6.11, "largest_atomic_spin_moment_μB": 2.13}, "structure": {"cell": {"a": 5.325, "c": 19.766}, "sites": [["Fe", "18h", 0.1586, 0.8414, 0.4471], ["Sn", "6c", 0, 0, 0.1058], ["Sn", "6c", 0, 0, 0.3303]], "relaxed_in": "optB88-vdW", "starting_structure": "a calculated one from the Materials Project", "before_relaxation": {"space_group": "R-3m", "cell": {"a": 5.327, "c": 20.003}, "sites": [["Fe", "18h", 0.1595, 0.8405, 0.4469], ["Sn", "6c", 0, 0, 0.1046], ["Sn", "6c", 0, 0, 0.3303]]}}, "notes_on_the_results": {"notes": ["Relaxed Fe₃Sn₂: space group R-3m, 10 atoms in the primitive cell, 16.18 Å³ per atom, 8.31 g/cm³", "Neighbours: Fe has 6 Fe (2 at 2.53, 2 at 2.55 and 2 at 2.79 Å) and 5 Sn at 2.67 to 2.77 Å. Sn1 has 9 Fe (6 at 2.67 and 3 at 2.77 Å). Sn2 has 6 Fe (3 at 2.72 and 3 at 2.73 Å) and 3 Sn at 3.08 Å.", "Formation energy: 0.029 eV per atom, from ferromagnetic bcc Fe (space group Im-3m) and grey Sn (space group Fd-3m).", "Magnetism: ferromagnetic, with a net moment of 6.11 μB per formula unit (μ₀M = 0.880 T). The moments within atomic spheres, whose radii are about 0.4 of each atom's shortest bond and so grow with it, are Fe 2.13, Sn1 −0.08, Sn2 −0.06 μB.", "This is the lowest state found from 16 collinear starts. On the structure relaxed from parallel spins, rougher runs with fewer k-points give the states these energies in meV per Fe, by the share of Fe–Fe pairs that are opposed: parallel, 0; none at 2.53 Å, none at 2.55 Å, none at 2.79 Å and all at 4.50 Å, +18.1; none at 2.53 Å, none at 2.55 Å, 2/3 at 2.79 Å and 1/3 at 4.50 Å, +86; none at 2.53 Å, all at 2.55 Å, none at 2.79 Å and none at 4.50 Å, +125. With each relaxed and with the full k-points, the best other state lies 16.3 meV per Fe higher. The list leaves out further states, from +130 up.", "Band gap (optB88-vdW): none, so it is a metal. The density of states at the Fermi level, averaged over about 0.1 eV, is 0.41 per eV per atom. Its spin polarisation is 42%, in favour of the majority spin."]}, "run_times": {"this_calculation": ["VASP, optB88-vdW single point, 13 runs (10 atoms): from 72 s (36 k-points, spin-polarised, light settings) to 74 min (196 k-points, spin-polarised, light settings) on 16 vCPUs, summing to 2.0 h.", "VASP, optB88-vdW single point, 8 runs (20 atoms, spin-polarised): from 7.1 min (98 k-points, light settings) to 14 min (169 k-points) on 32 vCPUs, summing to 89 min.", "The learned potential PET-OMat, finite-difference Hessian to precondition DFT's relaxation, 3 runs: from 8 s (10 atoms) to 11 s (20 atoms) on 4 vCPUs, summing to 29 s.", "VASP, optB88-vdW relaxation, 2 runs (10 atoms, 196 k-points, spin-polarised, 4 steps): 14 to 19 min each on 16 vCPUs (AMD EPYC).", "VASP, optB88-vdW relaxation (20 atoms, 100 k-points, spin-polarised, 3 steps): 21 min on 32 vCPUs (AMD EPYC).", "VASP, optB88-vdW single point with band energies (10 atoms, 338 k-points, bands at 90 k-points, spin-polarised): 17 min on 16 vCPUs (AMD EPYC).", "Together these used 105 vCPU-hours."]}}